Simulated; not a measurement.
{"formula": "Zr3MnN", "space_group": "Cmcm", "property": "magnetic ordering temperature, exchange couplings and magnons", "method": {"name": "r²SCAN linear response, with a classical Monte Carlo", "program": "The DFT code and UppASD 6.0.2"}, "notes": ["The spins are turned slightly, with all the electrons free to relax, and the energy is mapped on E = −Σ J e·e over pairs of unit vectors, so a positive J favours parallel spins.", "The response is on a k-mesh of 648 points, with 112 empty bands and a smearing of 0.1 eV.", "The Curie–Weiss temperature is much rougher than an ordering temperature, and can have the wrong sign where couplings compete.", "A coupling's neighbours are the number of such pairs that an atom of its first site has, on average.", "An element's sites are numbered as they come in the structure.", "The remaining notes are on the crystal's structure and ground state.", "r²SCAN can give a metal moments that are too large, or that the real one lacks, and can choose the wrong order."], "caution": "Some of these results are doubtful; see the notes after them.", "values": {"curie_weiss_temperature_K": -322, "model_keeps_the_order": true, "mean_spins_with_what_they_induce_μB": {"Mn": 3.27}}, "structure": {"cell": {"a": 3.296, "b": 11.748, "c": 8.932}, "sites": [["Zr", "4c", 0, 0.0472, 0.25], ["Zr", "8f", 0, 0.3721, 0.0485], ["Mn", "4c", 0, 0.7442, 0.25], ["N", "4a", 0, 0, 0]], "relaxed_in": "r²SCAN", "starting_structure": "a calculated one from the Alexandria database"}, "ground_state": {"method": "r²SCAN", "program": "dft", "energy_above_hull_meV_per_atom": 30, "magnetic_order": "antiferromagnetic"}, "notes_on_the_results": {"notes": ["With all its spins parallel, the crystal lies 41 meV per spin above this order in r²SCAN, which is far less than in the model. So its spins don't follow the model, and none of these values can be relied on.", "In this calculation it is a metal. The moment on Zr1 (0.12 μB) counts as induced, and not as a spin.", "All of one atom's couplings add up to: Mn +104 meV. In such a sum each counts as positive where it favours this order. The model fades them out between 7 and 14 Å, and each sum is of the faded ones, though the chief couplings are given whole. In the model, parallel spins lie 94 meV per spin above this order, with the structure held.", "In the model this order is stable against every small turn, so no spiral, canting or other order lies lower.", "In one direction its order has next to no stiffness, since its layers or chains are hardly coupled or since couplings cancel, and a lone layer or chain of such spins never quite orders. So the Monte Carlo's figure is only an estimate: the temperature at which the order spreads across the finite sample that was simulated, or across one of its layers. Whether and where the real crystal orders would depend on its anisotropy and on quantum fluctuations, which are left out.", "The magnons are from linear spin-wave theory without anisotropy. The long waves' speed in the slowest direction couldn't be settled. The higher magnons would be broadened by the electrons' spin flips."]}, "run_times": {"this_property": ["r²SCAN single point (10 atoms, 96 k-points, spin-polarised, light settings): 21 s on 4 vCPUs (AMD EPYC).", "r²SCAN single point with exchange couplings (10 atoms, 648 k-points, spin-polarised): 22 min on 16 vCPUs (AMD EPYC).", "UppASD, classical Heisenberg Monte Carlo temperature scan with the model's ground state and spin waves (2 spins and 136 couplings per cell, supercells of some thousands of spins): 27 s on 16 vCPUs (AMD EPYC).", "Together these used 5.9 vCPU-hours."]}}